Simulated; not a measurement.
{"material": "amorphous SiO₂/largely crystalline HfO₂ with an oxide layer of Sc, at 10.9×10¹⁴ cations/cm²", "family": "thinner and thicker dipole layers between amorphous silica and largely crystalline hafnia", "design": {"dopant": "Sc", "codopant": null, "share": 50, "cations": 12}, "added_cations_1e14_per_cm2": {"Sc": 10.88}, "method": "Learned potentials made this structure. NEP89 quenched the two films, and PET-MAD relaxed them, and then, with every mass set to 25 u, melted the middle of the stack at 5000 K, held it at 3200 K for 4.5 ps, cooled it to 1400 K in 9 ps and then to 100 K, and relaxed it. r²SCAN at 500 eV (PAW, Γ point, dipole correction) then relaxed it for up to 12 steps, towards 0.12 eV/Å. Atoms tagged 0 stayed where the potentials put them, and those tagged 2 moved as one body. The undoped stacks' and crystalline oxides' values were calculated beforehand in the DFT code, with the same PAW files. A threshold shift is the vacuum step of a blank, which is the same stack with a layer of HfO₂, less this stack's. The blank's layer has as many cations as this one. What HSE06 adds to the blank is taken from a blank with eight. No cell was tested for whether bonds still join the silica to the hafnia.", "check_against_measurements": "At this dose the method failed its check. With La, Al and Y, mean shifts from the blank were 0.37 V off, where predicting no shift gives 0.29, though the three came out in the measured order. From the stack with no layer, which wasn't the check's zero, they were 0.20 V off. The measured values were interpolated or scaled from other doses, and the other elements and quantities are unchecked at this one. Measured with Sc alone, in other stacks: −0.05 V for a whole film of its oxide, with fixed charge taken out (Adachi et al., ECS Transactions 11(4), 157, 2007).", "limits": "There is no silicon channel, gate metal or fixed charge, and the layer was put at the interface by hand. The potentials have no explicit long-range electrostatics. PET-MAD's energies favour large dipoles more than r²SCAN's do, so it probably exaggerates differences between layers. The slab's free faces can set its gap. The melt's height is fixed by an assumed volume for each oxide, which the added thickness mostly repeats.", "note": "This is one small glass. Its step scatters from glass to glass by 0.6 to 1.2 V, depending on the layer, so only the mean of many is a prediction. A state's shares are as the DFT code divides it among the atoms, and another division would give other shares.", "zero_of_the_shifts": "The blank only adds HfO₂ to HfO₂, which should shift nothing, yet its vacuum step lies 0.41 ± 0.05 V from that of the stack with no layer, for an unknown cause. So the zero of these shifts is unsure by about that much, and those from the blank were mostly more negative than the measured ones. This layer's mean shift is negative from the blank and positive from the stack with no layer, so the calculation doesn't show which way it moves a threshold.", "threshold_shift_of_all_cells_V": {"mean": -0.152, "standard_error": 0.078, "cells": 127, "mean_from_the_stack_with_no_layer": 0.263}, "r2SCAN": {"vacuum_step_hafnia_less_silica_eV": -0.171, "slab_gap_eV": 3.991, "highest_filled_state_shares": {"O": 0.94, "Si": 0.02, "Hf": 0.01, "Sc": 0.04}, "lowest_empty_state_shares": {"O": 0.66, "Si": 0.3, "Hf": 0.0, "Sc": 0.04}, "threshold_shift_V": -0.886, "largest_force_left_eV_per_angstrom": 1.136, "dopants": {"Sc": {"effective_coordination_number": 4.99, "oxygen_bond_angstrom": 2.086, "share_of_its_oxygens_on_Si": 0.16, "share_of_its_oxygens_on_Hf": 0.56}}, "Si_O_Si_bridges": 45, "oxygens_on_one_Si": 5, "O_O_bonds": 0}, "structure_from_the_learned_potentials": {"cell_angstrom": [10.5, 10.5, 30.0], "elements": "O Si O O Si O O O Si O O O Si Si O O Si O O Si Si Si O O O O O O O Si Si O O Si O Si Si O Si O O O O O O O Si O O Si O Si O Si O Si O O O Si O O O Si O O Si Si O O O O O O Hf O O Hf O Hf O Hf O O Hf O O O O O O Hf O O Hf Hf O O Hf O Hf O O O O O O Hf Hf Hf O Hf O Hf Hf O Hf O O O O Hf O O O Hf Hf O O Hf O O O Hf O O Hf O O O Hf O O O Sc Sc Sc O O O O Sc O Sc Sc O Sc Sc Sc O Sc O O O O O O O Sc O O Sc O O", "tags": "111010011110011110000000011011011100110100001000111110100110100100001011222122221211212122112121111122112111112221121122112212211222121112221221111111111111111111111111111111", "positions_angstrom": [[5.826, 3.02, 18.639], [8.617, 0.092, 11.836], [6.003, 6.16, 9.181], [5.727, 4.44, 7.46], [4.154, 9.003, 13.189], [9.86, 3.636, 6.061], [4.069, 10.345, 7.799], [7.383, 7.956, 10.589], [0.618, 1.876, 11.934], [6.997, 3.852, 10.014], [6.402, 5.915, 11.76], [3.89, 1.062, 5.457], [5.192, 7.603, 6.245], [7.264, 2.013, 9.835], [0.784, 4.976, 10.173], [3.182, 5.846, 9.3], [1.59, 6.214, 9.483], [2.062, 2.992, 5.809], [9.553, 6.292, 6.218], [6.739, 4.906, 8.618], [4.602, 10.347, 6.254], [10.162, 10.208, 6.686], [0.714, 2.523, 7.997], [4.682, 3.587, 5.372], [3.867, 2.398, 7.715], [5.536, 8.185, 12.746], [2.052, 1.372, 12.437], [0.279, 1.008, 5.889], [8.733, 2.108, 9.116], [8.438, 8.658, 9.565], [3.622, 2.554, 6.096], [1.493, 7.478, 10.532], [4.353, 2.538, 12.13], [6.03, 7.487, 11.373], [6.201, 0.14, 6.421], [4.479, 6.776, 9.088], [1.407, 7.597, 12.226], [0.639, 1.658, 10.35], [4.22, 1.172, 8.741], [3.387, 1.12, 10.088], [7.399, 4.626, 5.484], [4.439, 8.884, 5.547], [8.222, 4.952, 7.932], [5.248, 6.187, 5.45], [5.867, 1.544, 9.144], [1.017, 6.368, 7.926], [5.783, 4.693, 5.868], [9.318, 7.638, 8.554], [0.877, 6.036, 12.565], [0.126, 4.915, 11.671], [0.35, 8.596, 12.86], [3.532, 1.239, 11.729], [9.926, 0.926, 12.462], [8.778, 4.847, 6.385], [4.103, 10.315, 12.216], [7.301, 9.563, 6.924], [8.658, 9.953, 6.145], [0.329, 3.428, 12.306], [2.9, 7.976, 12.826], [10.303, 7.266, 7.31], [7.53, 1.192, 11.199], [10.142, 0.188, 8.24], [4.367, 7.405, 7.615], [7.444, 4.679, 11.629], [7.586, 9.566, 8.527], [0.325, 8.695, 6.656], [10.347, 1.604, 9.008], [0.586, 2.57, 6.381], [8.992, 5.125, 11.486], [6.732, 8.081, 6.522], [9.187, 9.706, 10.562], [4.711, 7.715, 10.392], [8.724, 9.346, 22.613], [5.225, 6.623, 22.812], [1.726, 8.098, 24.198], [7.026, 7.916, 20.847], [3.467, 1.702, 24.622], [10.472, 0.261, 23.092], [5.218, 4.094, 22.616], [10.472, 5.51, 23.099], [8.68, 2.527, 18.828], [5.227, 8.097, 24.203], [3.354, 5.159, 20.928], [3.177, 10.229, 17.138], [6.973, 0.259, 23.099], [3.42, 10.395, 20.935], [6.971, 1.699, 24.627], [6.969, 2.656, 20.787], [10.475, 9.393, 24.565], [1.723, 6.623, 22.81], [8.844, 5.193, 19.045], [8.682, 3.794, 20.58], [1.721, 1.374, 22.806], [8.815, 7.746, 18.819], [8.719, 2.846, 24.203], [1.868, 8.978, 20.497], [1.558, 10.377, 19.102], [7.017, 5.662, 17.284], [6.939, 1.31, 19.19], [4.13, 7.413, 17.064], [1.719, 2.845, 24.199], [6.978, 9.393, 24.575], [1.538, 5.151, 18.862], [8.638, 10.413, 18.963], [3.474, 6.953, 24.622], [5.135, 0.249, 19.071], [1.57, 2.481, 18.887], [5.222, 3.978, 20.423], [10.362, 1.253, 19.317], [3.336, 6.398, 18.618], [10.471, 1.698, 24.623], [3.473, 5.51, 23.097], [8.724, 6.624, 22.811], [3.266, 1.106, 18.96], [1.775, 3.848, 20.505], [8.722, 1.376, 22.81], [10.482, 6.522, 19.372], [0.02, 7.964, 20.769], [3.477, 9.395, 24.574], [10.476, 6.951, 24.626], [10.434, 2.744, 20.762], [8.715, 9.099, 20.542], [5.23, 9.344, 22.617], [5.223, 1.372, 22.813], [7.048, 5.214, 20.919], [8.726, 8.097, 24.2], [6.972, 5.509, 23.1], [0.036, 5.273, 20.989], [5.174, 5.728, 19.292], [3.472, 0.26, 23.096], [6.962, 4.141, 24.577], [1.729, 9.344, 22.612], [3.624, 7.955, 20.133], [5.219, 2.847, 24.202], [6.98, 10.5, 20.903], [10.331, 0.014, 20.975], [5.324, 9.154, 20.429], [8.713, 4.096, 22.619], [6.976, 6.949, 24.628], [1.719, 4.094, 22.616], [7.042, 6.528, 19.241], [10.464, 4.141, 24.573], [3.468, 4.144, 24.574], [3.601, 2.68, 20.333], [5.16, 3.444, 16.706], [5.039, 9.258, 16.914], [8.489, 4.032, 17.293], [9.793, 8.869, 16.179], [6.787, 0.225, 17.039], [8.996, 0.964, 14.998], [3.634, 2.185, 17.266], [9.918, 9.686, 14.264], [7.219, 2.98, 16.225], [1.986, 3.628, 17.154], [5.676, 6.462, 16.063], [5.213, 4.803, 15.027], [3.175, 0.973, 15.465], [1.078, 9.665, 16.994], [7.104, 1.234, 15.367], [0.105, 0.882, 17.343], [5.326, 3.426, 13.6], [1.513, 7.718, 18.631], [4.225, 9.554, 14.718], [1.978, 2.628, 15.392], [8.124, 9.791, 13.103], [3.614, 4.812, 17.318], [6.614, 8.235, 15.998], [1.222, 0.043, 15.16], [0.098, 1.904, 15.663], [6.112, 8.379, 18.611], [7.123, 3.6, 12.726], [8.067, 9.023, 17.196], [5.103, 1.963, 14.965], [10.327, 3.728, 16.649]]}, "structure_after_r2SCAN": {"cell_angstrom": [10.5, 10.5, 30.0], "elements": "O Si O O Si O O O Si O O O Si Si O O Si O O Si Si Si O O O O O O O Si Si O O Si O Si Si O Si O O O O O O O Si O O Si O Si O Si O Si O O O Si O O O Si O O Si Si O O O O O O Hf O O Hf O Hf O Hf O O Hf O O O O O O Hf O O Hf Hf O O Hf O Hf O O O O O O Hf Hf Hf O Hf O Hf Hf O Hf O O O O Hf O O O Hf Hf O O Hf O O O Hf O O Hf O O O Hf O O O Sc Sc Sc O O O O Sc O Sc Sc O Sc Sc Sc O Sc O O O O O O O Sc O O Sc O O", "tags": "111010011110011110000000011011011100110100001000111110100110100100001011222122221211212122112121111122112111112221121122112212211222121112221221111111111111111111111111111111", "positions_angstrom": [[5.108, 2.42, 18.132], [8.611, 0.065, 11.734], [6.008, 6.168, 9.158], [5.727, 4.44, 7.46], [4.04, 8.818, 13.047], [9.86, 3.636, 6.061], [4.069, 10.345, 7.799], [7.401, 7.953, 10.542], [0.591, 1.747, 12.012], [6.986, 3.838, 9.982], [6.474, 5.906, 11.695], [3.89, 1.062, 5.457], [5.192, 7.603, 6.245], [7.267, 2.03, 9.786], [0.815, 4.832, 10.087], [3.212, 5.798, 9.284], [1.604, 6.101, 9.435], [2.062, 2.992, 5.809], [9.553, 6.292, 6.218], [6.739, 4.906, 8.618], [4.602, 10.347, 6.254], [10.162, 10.208, 6.686], [0.714, 2.523, 7.997], [4.682, 3.587, 5.372], [3.867, 2.398, 7.715], [5.458, 8.032, 12.718], [2.065, 1.229, 12.427], [0.279, 1.008, 5.889], [8.727, 2.132, 9.044], [8.463, 8.666, 9.548], [3.622, 2.554, 6.096], [1.44, 7.364, 10.443], [4.565, 2.263, 12.039], [6.064, 7.455, 11.326], [6.201, 0.14, 6.421], [4.479, 6.776, 9.088], [1.297, 7.413, 12.107], [0.52, 1.527, 10.414], [4.22, 1.172, 8.741], [3.33, 1.071, 10.046], [7.399, 4.626, 5.484], [4.439, 8.884, 5.547], [8.222, 4.952, 7.932], [5.248, 6.187, 5.45], [5.862, 1.542, 9.125], [1.017, 6.368, 7.926], [5.783, 4.693, 5.868], [9.318, 7.638, 8.554], [0.937, 5.837, 12.485], [0.142, 4.763, 11.582], [0.062, 8.262, 12.596], [3.554, 1.104, 11.687], [9.818, 0.882, 12.603], [8.778, 4.847, 6.385], [4.053, 10.116, 12.075], [7.301, 9.563, 6.924], [8.658, 9.953, 6.145], [0.328, 3.314, 12.264], [2.75, 7.857, 12.731], [10.303, 7.266, 7.31], [7.582, 1.221, 11.14], [10.142, 0.188, 8.24], [4.367, 7.405, 7.615], [7.47, 4.642, 11.606], [7.586, 9.566, 8.527], [0.325, 8.695, 6.656], [10.347, 1.604, 9.008], [0.586, 2.57, 6.381], [9.026, 5.043, 11.39], [6.732, 8.081, 6.522], [9.259, 9.746, 10.464], [4.729, 7.727, 10.367], [7.899, 8.65, 22.206], [4.4, 5.927, 22.406], [0.9, 7.402, 23.792], [6.228, 7.23, 20.466], [2.642, 1.006, 24.215], [9.646, -0.435, 22.685], [4.393, 3.398, 22.209], [9.646, 4.814, 22.692], [7.843, 1.851, 18.423], [4.402, 7.401, 23.796], [2.551, 4.475, 20.55], [2.457, 9.646, 16.797], [6.148, -0.437, 22.693], [2.601, 9.716, 20.556], [6.146, 1.003, 24.22], [6.116, 2.016, 20.376], [9.65, 8.697, 24.159], [0.898, 5.927, 22.404], [8.02, 4.536, 18.598], [7.853, 3.148, 20.154], [0.896, 0.678, 22.4], [7.978, 7.12, 18.378], [7.894, 2.15, 23.796], [1.068, 8.292, 20.115], [0.771, 9.725, 18.762], [6.184, 4.98, 16.863], [6.116, 0.638, 18.818], [3.419, 6.843, 16.614], [0.894, 2.149, 23.793], [6.153, 8.697, 24.169], [0.716, 4.521, 18.449], [7.838, 9.769, 18.58], [2.649, 6.257, 24.215], [4.293, -0.411, 18.72], [0.733, 1.844, 18.54], [4.409, 3.344, 20.011], [9.548, 0.599, 18.948], [2.534, 5.801, 18.095], [9.646, 1.002, 24.216], [2.648, 4.814, 22.69], [7.899, 5.928, 22.405], [2.438, 0.474, 18.598], [0.941, 3.232, 20.104], [7.896, 0.68, 22.403], [9.654, 5.87, 18.916], [-0.789, 7.287, 20.32], [2.652, 8.699, 24.167], [9.651, 6.255, 24.22], [9.59, 2.094, 20.373], [7.895, 8.42, 20.144], [4.405, 8.648, 22.21], [4.398, 0.676, 22.406], [6.221, 4.564, 20.487], [7.901, 7.401, 23.793], [6.147, 4.813, 22.694], [-0.793, 4.622, 20.554], [4.33, 5.058, 18.822], [2.647, -0.436, 22.69], [6.137, 3.445, 24.17], [0.904, 8.648, 22.206], [2.804, 7.283, 19.72], [4.394, 2.151, 23.795], [6.172, 9.82, 20.504], [9.51, -0.669, 20.576], [4.5, 8.475, 20.072], [7.888, 3.4, 22.212], [6.151, 6.253, 24.221], [0.894, 3.398, 22.21], [6.216, 5.885, 18.823], [9.639, 3.445, 24.166], [2.643, 3.448, 24.167], [2.827, 2.04, 19.897], [4.231, 2.943, 16.338], [4.344, 8.752, 16.739], [7.539, 3.308, 16.861], [9.293, 7.999, 15.895], [5.918, -0.265, 16.833], [8.041, -0.157, 15.121], [2.732, 1.649, 16.925], [9.374, 8.908, 14.08], [6.473, 2.383, 15.352], [1.037, 2.992, 16.767], [5.044, 6.04, 15.651], [4.569, 4.393, 14.663], [2.424, 0.53, 15.154], [0.458, 8.977, 16.717], [6.11, 0.374, 15.033], [-0.614, 0.186, 17.005], [5.473, 3.014, 13.684], [0.721, 7.097, 18.165], [4.064, 9.353, 14.576], [1.01, 1.969, 15.03], [7.928, 9.554, 12.712], [2.66, 4.235, 16.786], [6.062, 7.774, 15.736], [0.498, -0.624, 14.859], [-0.848, 1.153, 15.288], [5.244, 7.709, 18.296], [7.175, 3.587, 12.706], [7.558, 8.594, 16.767], [4.222, 1.546, 14.746], [9.377, 2.969, 16.273]]}, "run_times": ["melt and quench of 2 cells with the learned potential PET-MAD, 64 runs (174 atoms): 2,165 to 7,647 s each on 4 vCPUs (AMD EPYC, Intel Xeon).", "r²SCAN relaxation, 128 runs (174 atoms): 92 to 1,336 s each on 16 vCPUs (AMD EPYC, Intel Xeon).", "HSE06 single point, 4 runs (174 atoms): 486 to 856 s each on 16 vCPUs (AMD EPYC, Intel Xeon)."]}